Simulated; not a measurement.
{"formula": "TaO2", "space_group": "P4_2/mnm", "property": "plasma frequency and Fermi velocity", "method": {"name": "r²SCAN", "program": "The DFT code and BoltzTraP2 26.3.1", "known_error": "In our tests on 28 metals, its plasma frequencies missed the measured ones by 13% in the median and were mostly too high, most of all in the magnets Fe and FeSn, at 1.7 and 2.6 times the measured."}, "notes": ["BoltzTraP2 interpolated the bands from 273 irreducible k-points. The sums over the Fermi surface are at 300 K, without spin–orbit coupling. The plasma frequency is Drude's, unscreened. All electrons are taken to have one mean free path λ, which isn't calculated. Correlations that make electrons heavier are left out.", "The remaining notes are on the crystal's structure and ground state.", "A real form can lie above another if it is made at high pressure or temperature. DFT can also misrank two forms, as r²SCAN puts rutile above anatase, and hcp Co above bcc."], "structure": {"cell": {"a": 4.963, "c": 2.852}, "sites": [["Ta", "2a", 0, 0, 0], ["O", "4f", 0.2849, 0.2849, 0]], "relaxed_in": "r²SCAN", "starting_structure": "a calculated one from the Materials Project"}, "values": {"plasma_frequency_eV": 5.03, "rms_fermi_velocity_1e5_m_per_s": 5.5, "resistivity_times_mean_free_path_1e-16_ohm_m2": 12.2, "lowest_plasma_frequency_eV": 2.98, "highest_plasma_frequency_eV": 7.62, "resistivity_times_mean_free_path_along_best_axis_1e-16_ohm_m2": 6.34, "resistivity_times_mean_free_path_along_worst_axis_1e-16_ohm_m2": 22.7}, "ground_state": {"method": "r²SCAN", "program": "dft", "energy_above_hull_meV_per_atom": 84, "magnetic_order": "none"}, "notes_on_the_results": {"notes": ["The plasma frequency is 2.98 eV in the ab plane and 7.62 along c, with a root mean square of 5.03.", "The resistivity times λ is 22.7 × 10⁻¹⁶ Ω m² in the ab plane and 6.34 along c, with a harmonic mean of 12.2.", "The remaining notes are on the crystal's structure and ground state.", "Another structure of this formula, in space group I4_1/a, lies 44 meV per atom below the crystal."]}, "run_times": {"this_property": ["r²SCAN single point with band energies, 3 runs (6 atoms, 576 k-points): from 5 s (bands at 115 k-points) to 8 s (bands at 320 k-points) on 4 vCPUs, summing to 20 s.", "BoltzTraP2, band interpolation and Boltzmann transport, 2 runs (6 atoms, 3 bands): 4 s (115 irreducible k-points) and 5 s (273 irreducible k-points) on 4 vCPUs (Intel Xeon).", "Together these used 1.9 vCPU-minutes."]}}